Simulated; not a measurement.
{"formula": "ScNi3Ga2", "space_group": "P6/mmm", "property": "plasma frequency and Fermi velocity", "method": {"name": "r²SCAN", "program": "The DFT code and BoltzTraP2 26.3.1", "known_error": "In our tests on 28 metals, its plasma frequencies missed the measured ones by 13% in the median and were mostly too high, most of all in the magnets Fe and FeSn, at 1.7 and 2.6 times the measured."}, "notes": ["BoltzTraP2 interpolated the bands from 481 irreducible k-points. The sums over the Fermi surface are at 300 K, without spin–orbit coupling. The plasma frequency is Drude's, unscreened. All electrons are taken to have one mean free path λ, which isn't calculated. Correlations that make electrons heavier are left out."], "caution": "The crystal's structure or ground state is in some doubt; see the notes after the results.", "structure": {"cell": {"a": 5.024, "c": 3.791}, "sites": [["Sc", "1a", 0, 0, 0], ["Ni", "3g", 0.5, 0, 0.5], ["Ga", "2c", "1/3", "2/3", 0]], "relaxed_in": "r²SCAN", "starting_structure": "a calculated one from the Alexandria database"}, "values": {"plasma_frequency_eV": 5.19, "rms_fermi_velocity_1e5_m_per_s": 5.47, "resistivity_times_mean_free_path_1e-16_ohm_m2": 10.6, "lowest_plasma_frequency_eV": 3.53, "highest_plasma_frequency_eV": 7.47, "resistivity_times_mean_free_path_along_best_axis_1e-16_ohm_m2": 5.73, "resistivity_times_mean_free_path_along_worst_axis_1e-16_ohm_m2": 18.4}, "ground_state": {"method": "r²SCAN", "program": "dft", "energy_above_hull_meV_per_atom": 53, "magnetic_order": "none"}, "notes_on_the_results": {"notes": ["The plasma frequency is 3.53 eV in the ab plane and 7.47 along c, with a root mean square of 5.19. On their own k-mesh, these sums have 0.48 states per eV and atom at the Fermi level.", "The resistivity times λ is 18.4 × 10⁻¹⁶ Ω m² in the ab plane and 5.73 along c, with a harmonic mean of 10.6.", "The remaining notes are on the crystal's structure and ground state.", "The crystal lies 53 meV per atom above another structure of this formula, one from OQMD in space group P6_3/mmc."]}, "run_times": {"this_property": ["r²SCAN single point with band energies, 4 runs (6 atoms, 704 k-points): from 11 s (bands at 84 k-points) to 35 s (bands at 320 k-points) on 4 vCPUs, summing to 83 s.", "r²SCAN single point with band energies (6 atoms, 704 k-points, bands at 481 k-points): 4 s on 16 vCPUs (AMD EPYC).", "BoltzTraP2, band interpolation and Boltzmann transport, 3 runs (6 atoms, 5 bands): from 7 s (84 irreducible k-points) to 7 s (481 irreducible k-points) on 4 vCPUs (AMD EPYC), summing to 21 s.", "Together these used 8.0 vCPU-minutes."]}}